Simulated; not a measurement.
{"fragment": "SiCl3I", "formula": "SiCl3I", "face": "TiSi(210)", "about": "Part of a network of reactions for the thermal atomic layer deposition of TiSi on itself. The slab was cut from the crystal at rev-vdW-DF2's lattice (a = 6.520, b = 3.632, c = 4.994 Å), and is 8.2 Å thick, with its lowest 56% of atoms held and Si outermost. In rev-vdW-DF2 it had the lowest surface energy of 38 endings of 9 low-index faces that aren't polar, each in its smallest cell, at chemical potentials midway between those of the film's equilibria with its two neighbouring solids. In rev-vdW-DF2's tests of this slab with Cl, CO and an adatom, a finer k-mesh than the energies' moved an energy of adsorption by up to 0.005 eV (0.3%), a wider cell (where the site was the same) by 0.006 eV (0.4%), and more held layers by 0.03 eV (1.6%), where the percentages are of those energies' mean size.", "method": "Plane-wave PAW DFT. rev-vdW-DF2 made the structures and vibrations, from starts that learned potentials proposed, and r²SCAN+rVV10, optB88-vdW and RPBE are single points on those structures. optB88-vdW is close kin to rev-vdW-DF2, so their agreement shows little, and RPBE has no dispersion, so it binds large fragments too weakly. A star marks what is adsorbed. Each fragment is alone in its cell on a clean face, where a film that grows is crowded and rough. Energies are electronic, with no zero-point energy unless they say so. The slab is Ti32Si32, with its lowest 36 atoms held, in a cell of 0.97 nm² by 27.5 Å, with a dipole correction. Its k-mesh is 2×2 shifted for structures and 3×3 shifted for energies, which are extrapolated from a Gaussian smearing of 0.2 eV. Each energy had a search for lower electronic states. rev-vdW-DF2's also tested for a magnet, and the other methods have spin only where it found one. Free molecules and solids were relaxed in rev-vdW-DF2 too, in cells and meshes of their own, and each method has one cutoff for them and the slab. Atoms count as bonded within 1.22 times the sum of their covalent radii plus 0.1 Å, and hollows of different stacking aren't told apart. Wavenumbers are with the slab held still, so by the reduced mass the stretch of a bond to one of its atoms is too low, by up to about half where that atom is much the lighter.", "search": "The learned potential PET-MAD relaxed 112 starts, which were made by bringing the free molecule down onto the face, so a form that lies behind a barrier isn't among them. It then tried 96 changes to the lowest. Another learned potential relaxed 144 more starts. DFT relaxed 5 of the proposed structures.", "known_errors": ["Against 9 binding energies of H, O and small molecules on Ru, Rh and Ir, derived from measurements, the mean absolute error was 0.33 eV (29% of the mean size) in rev-vdW-DF2, 0.49 (43%) in r²SCAN+rVV10, 0.33 (29%) in optB88-vdW and 0.29 (25%) in RPBE. In rev-vdW-DF2, all of them were too strong. RPBE's error is mostly that of NH₃ and two alkanes, which it binds too weakly or not at all. In rev-vdW-DF2, 7 differences between them of over 0.2 eV (0.61 on average) were 25% off, and 100% had the right sign. So rev-vdW-DF2 missed our pass mark (0.2 eV and 25%, with differences under 50% off and 85% right in sign). Trends between faces are barely tested. No measured case had a halogen, a precursor or a large ligand, or was on Mo or a compound.", "A random 75 early fragments were searched again, about three times as hard and from another seed. In rev-vdW-DF2 that found a state over 0.1 eV lower (3% of a mean formation energy) in 6 of them, by at most 0.8 eV. The larger ones among them had had about 50 to 65 starts on PET-MAD, where later ones have 112."], "adsorption_energy_eV": {"reaction": "SiCl3I(g) → SiCl3I*", "rev-vdW-DF2": -0.85, "r²SCAN+rVV10": -0.84, "optB88-vdW": -0.93, "RPBE": 0.01, "range": "0.94 eV, 143% of their mean size (0.09 eV without RPBE)", "signs": "too near zero to tell"}, "formation_energy_eV": {"reaction": "3 HCl(g) + SiH4(g) + HI(g) → SiCl3I* + 4 H2(g)", "rev-vdW-DF2": -3.84, "r²SCAN+rVV10": -3.98, "optB88-vdW": -4.03, "RPBE": -2.6, "range": "1.43 eV, 40% of their mean size (0.19 eV without RPBE)", "signs": "agree"}, "desorption": {"about": "Whole, by detailed balance with an ideal gas, assuming that every collision sticks with no barrier, on 15 sites a nm². It may react sooner. The adsorbate's atoms vibrate harmonically on a rigid slab, with imaginary modes and those under 50 cm⁻¹ raised to that, which understates the entropy of what is loosely bound.", "°C": [200, 300, 400], "rev-vdW-DF2_zero_point_change_on_adsorbing_eV": 0.01, "free_energy_of_adsorption_at_10_Pa_eV": {"rev-vdW-DF2": [0.43, 0.68, 0.93], "r²SCAN+rVV10": [0.44, 0.69, 0.94], "optB88-vdW": [0.34, 0.6, 0.84]}, "log10_rate_constant_per_s": {"rev-vdW-DF2": [8.3, 9.7, 10.6], "r²SCAN+rVV10": [8.4, 9.8, 10.7], "optB88-vdW": [7.4, 8.9, 9.9], "range": [1.0, 0.9, 0.8]}, "unbound_at_this_structure_or_too_weakly_bound_for_a_rate_in": ["RPBE"]}, "in_rev-vdW-DF2": {"bonded": "I to 1 Ti", "bonds_to_the_slab_Å": {"I5–Ti(s)": [2.89]}, "own_bonds_Å": {"Cl1–Si2": 2.04, "Si2–Cl3": 2.05, "Si2–Cl4": 2.05, "Si2–I5": 2.52}, "bader_charge_e": -0.12, "bader_charges_e": {"Cl1": -0.72, "Si2": 2.41, "Cl3": -0.71, "Cl4": -0.74, "I5": -0.35}, "work_function_eV": {"clean": 4.59, "with_it": 4.35}, "d_band_centre_of_the_bonded_atoms_when_clean_eV": 0.99, "largest_move_of_a_slab_atom_Å": 0.09, "wavenumbers_cm-1": "15 22 24 31 42 66 104 113 134 174 177 282 469 565 572", "poses_and_their_eV_above_it_on_the_structures_mesh": [["I to 1 Ti", 0.0], ["I to 1 Ti", 0.03], ["Cl to 1 Ti; I to 1 Si and 2 Ti", 0.07]], "structure_Å": "Cl1 0.00 0.00 3.77; Si2 -1.95 0.63 3.79; Cl3 -2.61 0.71 5.73; Cl4 -2.07 2.49 2.94; I5 -3.41 -0.97 2.52; Ti(s) -2.91 -0.82 -0.33"}, "run_times": ["a search for a fragment's poses with the learned potential PET-MAD (69 atoms): 540 s on 16 vCPUs (Intel Xeon).", "relaxations with a learned potential, and not DFT (69 atoms): 10 s on one shared H100.", "rev-vdW-DF2 relaxation of a slab, 6 runs (64 to 69 atoms): 52 to 231 s each on 16 vCPUs (AMD EPYC, Intel Xeon).", "rev-vdW-DF2 single point on a slab, with a search for lower electronic states, 3 runs (64 to 69 atoms): 33 to 444 s each on 16 vCPUs (AMD EPYC, Intel Xeon).", "r²SCAN+rVV10 single point on a slab, with a search for lower electronic states, 2 runs (64 to 69 atoms): 89 to 198 s each on 16 vCPUs (AMD EPYC).", "optB88-vdW single point on a slab, with a search for lower electronic states, 2 runs (64 to 69 atoms): 31 to 43 s each on 16 vCPUs (AMD EPYC, Intel Xeon).", "RPBE single point on a slab, with a search for lower electronic states, 2 runs (64 to 69 atoms): 33 to 50 s each on 16 vCPUs (AMD EPYC).", "rev-vdW-DF2 force constants of an adsorbate by finite differences in the DFT code (69 atoms): 523 s on 16 vCPUs (Intel Xeon)."]}